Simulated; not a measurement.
{"formula": "RbBa2ReO6", "space_group": "P2_1/c", "property": "orbital make-up of the electronic states", "method": {"name": "r²SCAN, with Löwdin's projections of the states", "program": "our DFT code", "known_error": "In our tests on 61 crystals, our DFT code and VASP agreed within 0.05 eV on a centre and 1 point on a share nine times in ten, but another choice of orbitals often changes a share by 10 to 60% of itself, and typically moves a centre by 0.1 eV, or by 0.3 for an early metal's d and 0.7 for a metal's p."}, "notes": ["Our DFT code projects the states on free atoms' orbitals, made orthogonal by Löwdin's method, and our own script averages over energy, so counts and shares are approximate.", "A shell's centre is the mean energy of the middle 80% of its filled states, over all its element's atoms, and its marks are the means around their 10% and 90% points. Its count includes its share of the bonds, so a formally empty shell has one too.", "What a shell has below the lowest energy that is counted, as in the 2s bands of N, O and F, is left out, so its count can be short.", "Energies are from the valence-band top, and states are counted down to −12 eV, or −17 for Rb 4p and Ba 5p. A shell may have gaps between its marks, so its centre is a mean and needn't be a level. Weight in a distant band can pull a mark far out, and the centre too.", "The shares of the highest filled and the lowest empty state are means over any states that are degenerate with them. Those within 0.3 eV can differ, since a flatter band nearby can outweigh that state.", "The rest of the states lies in shells that aren't named, such as most elements' outer s, or in no orbital, as between the atoms. Most metals' empty p shells aren't projected on, so their neighbours' counts and shares take in part of that weight.", "The empty d shell of Ba is projected on for the shares, and not for the counts.", "The d shell of Ba is wide enough to take in part of the neighbours' states, so its weight in the filled states can be too high.", "These states are calculated without spin–orbit coupling, which would split Ba 5p, Rb 4p and Re 5d.", "The remaining notes are on the crystal's structure and ground state.", "The gap in r²SCAN is typically 20 to 30% too narrow, by our tests."], "values": {"filled_shells": {"Rb 4p": {"electrons_per_atom": 5.9, "centre_eV": -9.3, "lower_mark_eV": -9.5, "upper_mark_eV": -8.9}, "Ba 5p": {"electrons_per_atom": 5.9, "centre_eV": -10.77, "lower_mark_eV": -11.0, "upper_mark_eV": -9.7}, "Re 5d": {"electrons_per_atom": 3.8, "centre_eV": -4.51, "lower_mark_eV": -4.8, "upper_mark_eV": -4.3}, "O 2p": {"electrons_per_atom": 5.1, "centre_eV": -1.88, "lower_mark_eV": -4.6, "upper_mark_eV": -0.3}}, "shares_within_0.3_eV_of_the_valence_band_top_percent": {"O 2p": 96, "Ba 5d": 2, "the rest": 2}, "shares_within_0.3_eV_of_the_conduction_band_bottom_percent": {"Re 5d": 52, "O 2p": 32, "Ba 5d": 9, "the rest": 7}, "shares_of_the_highest_filled_state_percent": {"O 2p": 96, "Ba 5d": 1, "the rest": 3}, "shares_of_the_lowest_empty_state_percent": {"Re 5d": 53, "O 2p": 27, "Ba 5d": 11, "the rest": 9}}, "structure": {"cell": {"a": 6.047, "b": 6.517, "c": 10.525, "beta": 124.11}, "sites": [["Rb", "2a", 0, 0, 0], ["Ba", "4e", 0.2269, 0.0538, 0.7423], ["Re", "2d", 0.5, 0, 0.5], ["O", "4e", 0.206, 0.1528, 0.4641], ["O", "4e", 0.2825, 0.7367, 0.9239], ["O", "4e", 0.4069, 0.064, 0.3014]], "relaxed_in": "r²SCAN", "starting_structure": "a calculated one from the Alexandria database"}, "ground_state": {"method": "r²SCAN", "program": "our DFT code", "energy_above_hull_meV_per_atom": 7, "magnetic_order": "none"}, "notes_on_the_results": {"notes": ["The highest energy at which Rb 4p holds most of the states is −9.17 eV, and the next band begins 4.15 eV above that. The highest energy at which Ba 5p holds most of the states is −10.47 eV, and the next band begins 1.05 eV above that."]}, "run_times": {"this_property": ["Our DFT code, r²SCAN single point with density of states, 2 runs (20 atoms, 48 k-points, 567-point k-mesh for the density of states): 83 to 89 s each on 16 vCPUs (Intel Xeon).", "Of these, the runs added for the analysis of the shells (methods run: r²SCAN) used 24 vCPU-minutes.", "Of these, the runs added for the analysis of the band edges (methods run: r²SCAN) used 22 vCPU-minutes.", "A calculation may also rest on runs that weren't added for it."]}}